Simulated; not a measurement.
{"formula": "Ca3LaMn4O12", "space_group": "Pm", "property": "Bader charges", "method": {"name": "r²SCAN+U (U = 1.7 eV on Mn), with Bader's analysis of the density", "program": "our DFT code", "known_error": "In our tests on over 100 crystals, our DFT code's and VASP's mean charges of an element differed by 0.01 e in the median, and by about 0.3 e at most, in perchlorates, where our DFT code's match a calculation with all the electrons."}, "notes": ["A Bader charge is not an oxidation state: in a salt it's usually smaller, and in an alloy it also counts how the atoms share the space.", "Our own script averages the atoms' charges, and gives any maximum of the density on a bond between two like atoms of a non-metal or metalloid to those atoms.", "Electrons between the atoms, as in an electride, count as an atom's unless the density has a maximum there.", "The remaining notes are on the crystal's structure and ground state.", "r²SCAN+U can choose the wrong magnetic order, or give one to a crystal that really has none."], "caution": "The crystal's structure or ground state is in some doubt; see the notes after the results.", "structure": {"cell": {"a": 5.345, "b": 7.554, "c": 5.362, "beta": 90.3}, "sites": [["Ca", "1a", 0, 0, 0], ["Ca", "1a", 0.4858, 0, 0.4945], ["Ca", "1b", 0.4996, 0.5, 0.4275], ["La", "1b", 0.9891, 0.5, 0.9388], ["Mn", "2c", 0.4928, 0.2446, 0.9614], ["Mn", "2c", 0.9927, 0.2452, 0.4626], ["O", "1a", 0.5649, 0, 0.9398], ["O", "1a", 0.9202, 0, 0.4515], ["O", "1b", 0.0609, 0.5, 0.4631], ["O", "1b", 0.4392, 0.5, 0.9772], ["O", "2c", 0.205, 0.2149, 0.7488], ["O", "2c", 0.2748, 0.2128, 0.2439], ["O", "2c", 0.7095, 0.2885, 0.6785], ["O", "2c", 0.774, 0.2783, 0.1808]], "relaxed_in": "r²SCAN+U (U = 1.7 eV on Mn)", "starting_structure": "a calculated one from the Alexandria database"}, "values": {"mean_charges_e": {"Ca": 1.61, "La": 2.15, "Mn": 1.96, "O": -1.24}, "mean_basin_volumes_Å3": {"Ca": 11.2, "La": 16.3, "Mn": 6.8, "O": 11.6}}, "ground_state": {"method": "r²SCAN+U", "program": "our DFT code", "energy_above_hull_meV_per_atom": 6, "magnetic_order": "ferromagnetic"}, "notes_on_the_results": {"notes": ["The remaining notes are on the crystal's structure and ground state.", "The ground state's Fermi level lies about 0.7 eV above a gap of about 0.6 eV, with 1 electron between them for every 20 atoms.", "The crystal comes out as a metal with its U, which suits insulators: a U favours moments, and an order of charges or orbitals that would open a gap can be missed."]}, "run_times": {"this_property": ["Our DFT code, r²SCAN+U single point with Bader charges (20 atoms, 400 k-points, spin-polarised): 2.7 min on 16 vCPUs (AMD EPYC)."]}}